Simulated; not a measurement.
{"formula": "RbKPtP2", "space_group": "Cmcm", "property": "spin–orbit splittings at the band edges", "method": {"name": "r²SCAN with spin–orbit coupling", "program": "dft", "known_error": "In our tests on 11 semiconductors with no atom heavier than tellurium, r²SCAN's split-off energies were typically 5% under the measured ones (in Carrier and Wei, arXiv:cond-mat/0403409), while its gaps are usually too narrow, and its spin splittings have had only one test against measurement (Sakano et al., arXiv:1205.3005)."}, "notes": ["The bands, and so the gap, were made self-consistent with spin–orbit coupling, with no atom moved.", "The crystal has an inversion, which with time reversal keeps every level twofold, so no band's spins are split.", "Coordinates of k are in the reciprocal axes of the conventional cell."], "caution": "The crystal's structure or ground state is in some doubt; see the notes after the results.", "values": {"r²SCAN_gap_without_the_coupling_eV": 0.67, "r²SCAN_gap_with_the_coupling_eV": 0.68, "valence_top_at": "near k = (0.4, 0, 0)", "conduction_bottom_at": "near k = (0.54, 0, 0.31)", "valence_spin_splitting_meV": 0, "valence_spin_splitting_coefficient_α_eV_Å": 0, "conduction_spin_splitting_meV": 0, "conduction_spin_splitting_coefficient_α_eV_Å": 0}, "structure": {"cell": {"a": 6.199, "b": 14.765, "c": 5.973}, "sites": [["Rb", "4c", 0, 0.2095, 0.25], ["K", "4c", 0, 0.5703, 0.25], ["Pt", "4a", 0, 0, 0], ["P", "8g", 0.176, 0.8957, 0.25]], "relaxed_in": "r²SCAN+rVV10", "starting_structure": "a calculated one, made by putting other elements into a structure from the Materials Project or the Crystallography Open Database and relaxing it with the learned potential PET-OMat"}, "ground_state": {"method": "r²SCAN+rVV10", "program": "dft", "energy_above_hull_meV_per_atom": 32, "magnetic_order": "none"}, "notes_on_the_results": {"notes": ["Without the coupling, neither edge is a threefold level that lies clear of the other bands, so no split-off energy is given.", "The remaining notes are on the crystal's structure and ground state.", "At its size, the gap in r²SCAN+rVV10 is typically 20 to 40% too narrow, by our tests, and can be under half the real one."]}, "run_times": {"this_property": ["r²SCAN single point, 2 runs (10 atoms): 6 s (36 k-points) and 14 s (160 k-points) on 4 vCPUs (AMD EPYC).", "r²SCAN single point with band energies (10 atoms, 96 k-points, bands at 98 k-points): 13 s on 16 vCPUs (Intel Xeon).", "r²SCAN single point with band energies, 2 runs (10 atoms, 96 k-points): 12 s (bands at 41 k-points) and 14 s (bands at 15 k-points) on 4 vCPUs.", "r²SCAN+SOC single point with band energies (10 atoms, 75 k-points, with a search for the band edges over many further k-points): 7 s on 16 vCPUs (AMD EPYC).", "Together these used 8.4 vCPU-minutes."]}}